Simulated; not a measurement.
{"formula": "Pt5Ge2", "space_group": "C2/c", "property": "Bader charges", "method": {"name": "r²SCAN, with Bader's analysis of the density", "program": "our DFT code", "known_error": "In our tests on over 100 crystals, our DFT code's and VASP's mean charges of an element differed by 0.01 e in the median, and by about 0.3 e at most, in perchlorates, where our DFT code's match a calculation with all the electrons."}, "notes": ["Sites are numbered by element in the order of the structure's list, and are given only where an element's atoms differ by 0.05 e or more.", "A Bader charge is not an oxidation state: in a salt it's usually smaller, and in an alloy it also counts how the atoms share the space.", "Our own script averages the atoms' charges, and gives any maximum of the density on a bond between two like atoms of a non-metal or metalloid to those atoms.", "Electrons between the atoms, as in an electride, count as an atom's unless the density has a maximum there.", "The values leave out spin–orbit coupling."], "values": {"mean_charges_e": {"Pt": -0.33, "Ge": 0.83}, "charges_of_unlike_sites_e": {"Pt1": -0.31, "Pt2": -0.3, "Pt3": -0.38}, "mean_basin_volumes_Å3": {"Pt": 17.8, "Ge": 12.1}}, "structure": {"cell": {"a": 10.867, "b": 5.615, "c": 7.484, "beta": 96.33}, "sites": [["Pt", "4e", 0, 0.0927, 0.25], ["Pt", "8f", 0.1216, 0.2545, 0.9572], ["Pt", "8f", 0.1337, 0.2319, 0.5784], ["Ge", "8f", 0.1657, 0.401, 0.2681]], "relaxed_in": "r²SCAN", "starting_structure": "a calculated one from the Open Quantum Materials Database"}, "ground_state": {"method": "r²SCAN", "program": "our DFT code", "energy_above_hull_meV_per_atom": 3, "magnetic_order": "none"}, "run_times": {"this_property": ["Our DFT code, r²SCAN single point with Bader charges (14 atoms, 480 k-points): 27 s on 16 vCPUs (AMD EPYC)."]}}